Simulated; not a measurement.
{"subject": "Segregation of Ru in place of Al to the coincidence interface of RhAl(110) with O-terminated α-quartz SiO2(0001)", "series": ["Guests in place of Al at the coincidence interface of RhAl(110) with O-terminated α-quartz SiO2(0001), in which the guest changes", "Ru in place of Al at the interfaces of RhAl (CsCl type), in which the other material or the faces that meet changes"], "method": "Plane-wave PAW r²SCAN, at a cutoff of 540 eV, with no spin–orbit coupling, zero-point energy or entropy. The periodic cell has 224 sites and one guest for every 1.25 nm² of the interface, 8.4 Å from its images. Its size is fixed, and its second interface, whose atoms are held, is 12.4 Å away across the RhAl. The learned potential PET-MAD proposed forms at the interface from 87 starts. r²SCAN relaxed 8 of those forms, mostly the likeliest to be lowest. The perfect crystal, in a cell of 128 sites, was searched likewise. Throughout, the perfect crystal included, the guest replaces one Al atom. It may prefer another sort of site, which isn't compared here. A guest beside a vacancy wasn't tried, and a large one may lie lower there. Nor was it tried on the sites of the SiO2 or inside that, where it may lie lower. Relaxations ran to 0.015 eV/Å, looser than the program's default, on 3 k-points with a Gaussian smearing of 0.25 eV. Each energy is a single point on 21 k-points, at a smearing of 0.15 eV, with a search for lower electronic states, extrapolated to no smearing. In those the program solves a few k-points and interpolates to the rest, which isn't its default, and the search's trials take a coarser mesh. The other cells' meshes are about as dense. The other methods are such single points on r²SCAN's lowest structures, scaled to their own volume of RhAl: PBEsol (510 eV, lengths × 0.9977) and RPBE (510 eV, lengths × 1.0142). Neighbours are an element's atoms up to 1.25 times as far as its nearest. A segregation energy is a form's energy less that of the guest's lowest form in the perfect crystal, so a negative one means that the interface binds it. Whether the guest would dissolve or precipitate isn't tested.", "known_errors": "In our tests on 6 cases at interfaces, twice the area moved the lowest segregation energy by 0.04 eV on average (8% of the mean size, and at most 0.11 eV), and the change in the work of separation by 0.07 eV on average (8% of the mean size, and at most 0.18 eV). Harder searches on other potentials found a form over 0.05 eV lower, in the bulk or at the interface, in none of 20 random cases, and on the faces in 4 of 20. None of those tests had a compound wire or SiO2. ", "lab_check": "Too few measurements could be compared to pass or fail our segregation energies at interfaces. Against the only one, a loosely measured enthalpy at Al's interface with Al₂O₃, r²SCAN bound the guest too weakly, by 57% of the measured size.", "clean_interface": {"method": "r²SCAN", "surface_cells_of_wire_and_partner": [10, 6], "angle_between_their_shortest_lattice_vectors_deg": 0.0, "wire_strain_percent": 0, "partner_principal_strains_percent": [0.9, -1.1], "wire_thickness_A": 12.4, "partner_thickness_A": 11.0, "wire_atoms_in_a_full_layer": 20, "wire_atoms_added_at_the_interface": 2, "wires_outer_layers": [{"atoms": 2, "spacing_from_the_partners_first_layer_A": 0.04}, {"atoms": 20, "spacing_from_the_partners_first_layer_A": 2.06}], "pairs_across_the_interface": {"Al-O": {"shortest_A": 1.72, "within_2.24_A": {"pairs_per_nm2": 12.8, "mean_A": 1.83}}, "Al-Si": {"shortest_A": 2.69, "within_2.78_A": {"pairs_per_nm2": 0.8, "mean_A": 2.69}}, "Rh-O": {"shortest_A": 2.26, "within_2.5_A": {"pairs_per_nm2": 2.4, "mean_A": 2.31}}, "Rh-Si": {"shortest_A": 3.27}}, "work_of_parting_one_layer_within_the_wire_J_m2": 3.95, "partner": "Every layer of it has distorted, by 0.22 to 1.19 Å.", "found_by": "learned potentials' searches over translations and the number of the wire's formula units, with the lowest forms relaxed in r²SCAN. The orientation and termination were chosen, and the interface was kept sharp.", "antisites": "The clean interface already has Rh on a site of the crystal's Al (1.0 Å from the plane). Sites here are named by their atoms in the clean cell. So a guest or vacancy in such an atom's place is really on the other sublattice, and its binding includes that antisite's removal, while the other element in its place restores the crystal's order."}, "in_the_perfect_crystal": [{"form": "in place of Al", "r²SCAN": {"site_without_the_guest": {"neighbours": "8 Rh at a mean 2.58 Å and 6 Al at a mean 2.98 Å", "Voronoi_volume_A3": 13.2}, "guest_to_neighbours_A": {"Rh": [2.63, 2.63, 2.63, 2.63, 2.63, 2.63, 2.63, 2.63], "Al": [2.96, 2.96, 2.96, 2.96, 2.97, 2.97]}, "guest_Voronoi_volume_A3": 13.8, "largest_move_of_the_host_A": 0.05, "guest_Bader_charge_e": 0.1, "guest_Hirshfeld_moment_muB": 1.93}, "PBEsol": {"guest_Hirshfeld_moment_muB": 0.71}, "RPBE": {"guest_Hirshfeld_moment_muB": 1.3}}], "at_the_interface": [{"form": "in place of Al, 1.0 Å from the plane", "such_places_per_nm2": 0.8, "r²SCAN": {"site_without_the_guest": {"neighbours": "1 O at a mean 1.86 Å", "Voronoi_volume_A3": 13.0}, "guest_to_neighbours_A": {"O": [2.04], "Rh": [2.56, 2.58, 2.59, 2.6, 2.66, 2.69, 2.77], "Al": [2.8, 3.04, 3.06, 3.09]}, "guest_Voronoi_volume_A3": 13.3, "largest_move_of_the_host_A": 0.13, "guest_Bader_charge_e": 0.33, "guest_Hirshfeld_moment_muB": 0.87, "segregation_energy_eV": -0.36}, "PBEsol": {"guest_Hirshfeld_moment_muB": 0.41}, "RPBE": {"guest_Hirshfeld_moment_muB": 0.62}}, {"form": "in place of Al, 1.0 Å from the plane", "such_places_per_nm2": 0.8, "r²SCAN": {"site_without_the_guest": {"neighbours": "1 O at a mean 1.75 Å", "Voronoi_volume_A3": 13.1}, "guest_to_neighbours_A": {"O": [1.89]}, "guest_Voronoi_volume_A3": 13.8, "largest_move_of_the_host_A": 0.37, "guest_Bader_charge_e": 0.56, "guest_Hirshfeld_moment_muB": 1.61, "segregation_energy_eV": -0.23}}, {"form": "in place of Al, 0.8 Å from the plane", "such_places_per_nm2": 0.8, "r²SCAN": {"site_without_the_guest": {"neighbours": "1 O at a mean 1.89 Å and 6 Rh at a mean 2.68 Å", "Voronoi_volume_A3": 13.7}, "guest_to_neighbours_A": {"O": [2.11], "Rh": [2.53, 2.56, 2.67, 2.73, 2.74, 2.79], "Al": [2.86, 2.95, 3.05, 3.13, 3.14]}, "guest_Voronoi_volume_A3": 14.2, "largest_move_of_the_host_A": 0.12, "guest_Bader_charge_e": 0.38, "guest_Hirshfeld_moment_muB": 1.79, "segregation_energy_eV": -0.21}}, {"form": "in place of Al, 0.9 Å from the plane", "such_places_per_nm2": 0.8, "r²SCAN": {"site_without_the_guest": {"neighbours": "1 O at a mean 1.89 Å and 6 Rh at a mean 2.64 Å", "Voronoi_volume_A3": 13.4}, "guest_to_neighbours_A": {"O": [2.13], "Rh": [2.53, 2.55, 2.61, 2.63, 2.72, 2.73], "Al": [2.81, 2.92, 2.96, 3.07, 3.16]}, "guest_Voronoi_volume_A3": 14.0, "largest_move_of_the_host_A": 0.11, "guest_Bader_charge_e": 0.31, "guest_Hirshfeld_moment_muB": 1.71, "segregation_energy_eV": -0.13}}, {"form": "in place of Al, 3.3 Å from the plane", "such_places_per_nm2": 0.8, "r²SCAN": {"site_without_the_guest": {"neighbours": "8 Rh at a mean 2.55 Å and 5 Al at a mean 3.00 Å", "Voronoi_volume_A3": 12.9}, "guest_to_neighbours_A": {"Rh": [2.46, 2.5, 2.61, 2.61, 2.63, 2.65, 2.69, 2.75, 2.79], "Al": [2.96, 3.01, 3.02, 3.08, 3.11]}, "guest_Voronoi_volume_A3": 13.6, "largest_move_of_the_host_A": 0.3, "guest_Bader_charge_e": 0.18, "guest_Hirshfeld_moment_muB": 1.26, "segregation_energy_eV": -0.12}}, {"form": "in place of Al, 0.9 Å from the plane (the roomiest site)", "such_places_per_nm2": 0.8, "r²SCAN": {"site_without_the_guest": {"neighbours": "1 O at a mean 1.80 Å", "Voronoi_volume_A3": 14.4}, "guest_to_neighbours_A": {"O": [2.02], "Rh": [2.55, 2.56, 2.67, 2.69, 2.74, 2.8]}, "guest_Voronoi_volume_A3": 15.8, "largest_move_of_the_host_A": 0.3, "guest_Bader_charge_e": 0.42, "guest_Hirshfeld_moment_muB": 1.88, "segregation_energy_eV": -0.09}}, {"form": "in place of Al, 3.3 Å from the plane", "such_places_per_nm2": 0.8, "r²SCAN": {"site_without_the_guest": {"neighbours": "8 Rh at a mean 2.55 Å and 5 Al at a mean 3.03 Å", "Voronoi_volume_A3": 13.0}, "guest_to_neighbours_A": {"Rh": [2.47, 2.54, 2.58, 2.6, 2.63, 2.64, 2.68, 2.7, 2.76], "Al": [2.9, 3.02, 3.07, 3.08, 3.29]}, "guest_Voronoi_volume_A3": 13.6, "largest_move_of_the_host_A": 0.23, "guest_Bader_charge_e": 0.2, "guest_Hirshfeld_moment_muB": 1.43, "segregation_energy_eV": 0.04}}, {"form": "in place of Al, 0.9 Å from the plane, towards the SiO2 (the tightest site)", "such_places_per_nm2": 0.8, "r²SCAN": {"site_without_the_guest": {"neighbours": "4 O at a mean 1.86 Å", "Voronoi_volume_A3": 9.3}, "guest_to_neighbours_A": {"O": [1.92, 2.02, 2.1, 2.26], "Rh": [2.47, 2.64]}, "guest_Voronoi_volume_A3": 11.1, "largest_move_of_the_host_A": 0.41, "guest_Bader_charge_e": 0.99, "guest_Hirshfeld_moment_muB": 1.28, "segregation_energy_eV": 1.97}}], "lowest_form": {"segregation_energy_eV": {"r²SCAN": -0.36, "PBEsol": -0.46, "RPBE": -0.29}, "agreement": "The methods agree on the sign. In r²SCAN, PBEsol and RPBE the interface binds the guest. They span 0.17 eV, or 37% of the largest."}, "structure": {"about": "The lowest form at the interface, relaxed in r²SCAN, in Å, from the guest outwards. The interface is normal to z.", "cell": [[0.0, 8.425, 0.0], [-14.893, 0.0, 0.0], [0.569, 0.2, 23.412]], "atoms": "Ru 0.00 0.00 0.00; O 0.00 0.13 2.04; Rh 2.56 0.01 0.07; Rh 1.26 2.24 -0.28; Rh 1.29 -2.24 -0.25; Rh 1.30 -0.02 -2.26; Rh -1.65 -2.08 -0.07; Rh -1.69 2.08 -0.24; Rh -1.72 0.00 -2.17; Al 0.01 1.93 2.03; Al -0.28 -2.08 -2.19; Al -0.23 2.10 -2.21; Al -3.07 0.02 0.32; Si -0.47 -1.13 2.93; O -1.42 -2.13 2.19; Al 2.29 -2.22 1.96; O 1.50 2.12 2.87; O 1.05 -1.91 3.38; O -3.50 0.18 2.03; Al 2.81 -2.10 -2.19; Al 2.77 2.11 -2.25; O -1.42 2.04 3.36; Al -0.23 -4.17 0.25; Al -0.24 0.01 -4.27; O -0.57 3.77 2.04; Al -3.18 -2.07 -2.11; O -0.92 -0.38 4.31; Al -3.22 2.13 -2.19; Rh 4.17 2.11 -0.29; Rh 4.22 -2.19 -0.13; Rh 4.25 -0.01 -2.21; O 3.86 -1.68 2.40; O -3.08 3.39 1.58; Rh 1.26 -4.19 -2.23; Si -2.04 3.52 2.78; Rh 1.26 -2.10 -4.32; Rh 1.27 2.11 -4.33; Al 2.77 4.15 0.21; Rh -1.72 -4.18 -2.15; Si -1.32 1.12 4.76; Rh -1.72 -2.09 -4.29; Rh -1.71 2.12 -4.29; Rh -4.66 2.08 -0.23; Al 2.77 0.00 -4.31; Rh -4.68 0.02 -2.18; Rh -4.73 -2.13 -0.22; Al -3.23 -4.11 0.05; O 2.64 -4.03 2.08; Si 2.42 3.33 3.30; Al -3.20 0.02 -4.25; Si -4.70 -0.67 2.70; Al 5.65 -0.02 0.10; O -4.11 -2.06 3.31; Si 1.26 -2.73 4.86; Si 5.00 -0.70 2.99; O 5.58 0.22 1.83; O -0.19 1.78 5.70; Al -0.22 -4.20 -4.26; O 4.32 0.14 4.20; O -5.77 -0.94 1.50; O 3.81 2.73 3.85; O -0.17 -2.76 5.53; O -2.77 1.14 5.42; Al -6.20 0.06 0.07; O 2.41 1.29 5.56; Rh 4.26 -4.20 -2.19; O 1.72 4.21 4.48; Rh 4.26 -2.10 -4.30; Rh 4.25 2.11 -4.31; Si 3.87 1.50 4.90; Al 5.72 -2.09 -2.15; O -2.74 4.23 4.05; Al 5.73 2.11 -2.19; Rh 1.26 0.02 -6.38; O 2.40 -2.03 5.74; Si -3.67 -2.94 4.57; Al 2.75 -4.20 -4.26; Rh -1.71 0.01 -6.37; O -2.74 -2.17 5.64; Rh -4.68 -4.17 -2.18; Rh -4.68 -2.09 -4.27; Rh -4.69 2.13 -4.28; O -5.48 0.04 3.93; Al -0.21 -2.09 -6.42; Al -3.20 -4.19 -4.23; Al -0.22 2.11 -6.43; Si 1.20 1.65 6.55; Al -6.17 2.13 -2.14; Al -6.19 -2.09 -2.18; Si -1.40 -2.36 6.51; Al 5.72 4.19 0.13; Al 5.74 0.00 -4.24; O 6.29 3.24 1.55; Al 2.75 -2.11 -6.41; Al 2.77 2.11 -6.45; O 6.21 -1.59 3.62; O -1.10 -0.95 7.24; Al -6.14 4.21 0.13; Rh 7.17 2.03 -0.22; Al -3.19 2.12 -6.40; Al -3.21 -2.10 -6.41; Al -6.17 0.02 -4.23; Rh 7.19 -2.13 -0.23; Rh 7.23 0.03 -2.19; Rh 4.25 0.00 -6.38; Si -3.88 1.76 6.41; O 1.06 0.47 7.63; O -6.33 -4.02 1.87; Rh 1.27 -4.22 -6.38; O -6.70 2.24 3.28; Rh -1.71 -4.19 -6.36; Si -6.24 1.32 4.52; O 4.85 -2.97 5.39; Rh -4.69 0.03 -6.35; O -5.22 2.04 5.56; Si 3.79 -2.48 6.49; O 4.93 1.88 6.05; O -5.03 -3.36 5.36; O 1.50 3.03 7.34; Al 5.74 -4.20 -4.24; Si 6.30 -2.81 4.68; Si 0.00 -0.51 8.35; O -3.36 3.15 7.02; O -1.52 -3.55 7.59; Al -0.21 0.01 -8.55; Al -6.17 -4.20 -4.23; O 4.32 -1.20 7.32; Rh 7.23 -4.21 -2.17; Rh 7.22 -2.09 -4.28; Rh 7.23 2.12 -4.28; Si 7.46 3.55 2.67; O -4.08 0.73 7.64; Rh 4.24 -4.21 -6.35; Rh 1.26 -2.09 -8.46; O 6.73 -4.15 3.92; Al 5.74 2.10 -6.41; Rh 1.28 2.08 -8.52; Al 5.74 -2.11 -6.41; Rh -1.71 -2.09 -8.47; Rh -1.71 2.11 -8.47; Al 2.76 -0.02 -8.48; Rh -4.68 -4.20 -6.35; O -5.55 -1.28 6.96; O 0.75 -1.85 8.83; O 3.51 -3.71 7.49; Al -3.23 0.00 -8.49; Al -6.16 -2.10 -6.37; O 7.33 0.95 5.38; Al -6.18 2.11 -6.40; Si -6.05 -2.72 6.45; O -1.50 2.52 8.79; Si 6.41 1.55 6.56; Si -2.42 3.70 8.22; Si 2.62 3.67 8.33; Al -0.22 -4.22 -8.47; Si -4.82 -0.58 8.21; Rh 7.23 0.00 -6.34; O -0.67 0.21 9.61; Rh 4.24 -2.14 -8.44; O 7.38 -2.50 5.82; Rh 4.25 2.10 -8.50; O -3.78 -1.62 8.87; Rh -4.69 -2.10 -8.44; Al 2.75 -4.21 -8.51; Rh -4.67 2.11 -8.47; O 3.58 2.50 8.91; Si 5.32 -0.58 8.43; Al -3.21 -4.20 -8.50; O 6.34 0.46 7.75; Al 5.74 0.00 -8.46; Si -1.08 1.70 10.13; O 7.00 2.93 7.15; Al -6.18 -0.01 -8.45; Rh 7.23 -4.20 -6.34; Si 1.42 -2.58 10.10; O -6.14 -3.68 7.76; O 1.93 -4.02 9.57; O 4.48 0.16 9.59; Rh -1.78 -0.03 -10.44; Rh 1.37 -0.13 -10.50; Al -0.26 -2.02 -10.61; O -3.32 4.29 9.41; Si 3.86 1.52 10.16; Al -0.14 2.05 -10.80; Si -3.60 -2.69 10.08; Al 5.74 -4.23 -8.43; O -5.86 -0.12 9.37; O 2.61 -1.66 10.68; O 6.22 -1.75 9.09; O 0.11 2.43 10.91; Rh 4.25 -0.20 -10.41; O -6.15 2.47 9.09; Al -6.19 -4.21 -8.46; Rh 7.23 2.09 -8.44; Al 2.79 2.13 -10.77; Rh 1.26 -4.27 -10.43; Al -3.19 -2.11 -10.68; Rh -1.71 -4.29 -10.40; Al -3.27 2.16 -10.73; Rh -4.82 -0.18 -10.44; O -2.39 -2.22 11.03; Si -7.06 3.58 8.37; O -2.28 1.49 11.20; Rh -7.64 -2.12 -8.44; O 2.62 1.41 11.20; O 0.42 -2.82 11.35; Si -6.16 1.26 10.16; Al 3.13 -2.24 -11.43; Rh 4.30 -4.28 -10.43; Al 5.79 -2.12 -10.51; Rh -4.76 -4.25 -10.44; Si 6.32 -2.90 10.19; O -4.93 -2.85 10.99; O 6.80 4.16 9.49; O 4.91 -3.03 10.99; Al -6.13 2.12 -10.60; O -5.03 1.55 11.29; O 4.87 2.20 11.29; Al 5.87 1.95 -11.21; Rh -7.68 -0.10 -10.41; Al -6.38 -2.20 -11.14; O 7.33 1.17 10.96; Rh 7.15 3.99 -10.41; O 7.36 -2.47 11.41"}, "run_times": ["relaxations with the learned potential PET-MAD, which propose the guest's sites, 2 runs (128 to 224 atoms): 45 to 609 s each on 16 vCPUs (Intel Xeon).", "r²SCAN relaxation, 3 runs (128 atoms): 124 to 395 s each on 8 vCPUs (AMD EPYC).", "r²SCAN single point, with a search for lower electronic states, in the DFT code, 2 runs (128 to 224 atoms): 39 to 75 s each on one H200.", "r²SCAN single point, with a search for lower electronic states, in the DFT code, 2 runs (128 atoms): 389 to 440 s each on 16 vCPUs (Intel Xeon, Intel Xeon 6975P-C).", "PBEsol stresses of the perfect crystal, for its lattice, in the DFT code (2 atoms): 10 s on 16 vCPUs (AMD EPYC).", "PBEsol single point, with a search for lower electronic states, in the DFT code (128 atoms): 593 s on 16 vCPUs (Intel Xeon).", "PBEsol single point, with a search for lower electronic states, in the DFT code, 2 runs (128 to 224 atoms): 21 to 34 s each on one H200.", "RPBE stresses of the perfect crystal, for its lattice, in the DFT code (2 atoms): 8 s on 16 vCPUs (AMD EPYC).", "RPBE single point, with a search for lower electronic states, in the DFT code (128 atoms): 286 s on 16 vCPUs (Intel Xeon 6975P-C).", "RPBE single point, with a search for lower electronic states, in the DFT code, 2 runs (128 to 224 atoms): 27 to 33 s each on one H200.", "r²SCAN relaxation (224 atoms): 18 s on one H200.", "r²SCAN relaxation, 9 runs (224 atoms): 201 to 657 s each on 16 vCPUs (AMD EPYC, Intel Xeon, Intel Xeon 6975P-C).", "r²SCAN single point, with a search for lower electronic states, in the DFT code, 8 runs (224 atoms): 647 to 2,321 s each on 32 vCPUs (AMD EPYC, Intel Xeon).", "r²SCAN relaxation, 8 runs (224 atoms): 23 to 33 s each on one H100.", "r²SCAN single point, with a search for lower electronic states, in the DFT code, 8 runs (224 atoms): 57 to 78 s each on one H100.", "PBEsol single point, with a search for lower electronic states, in the DFT code (224 atoms): 31 s on one H100.", "RPBE single point, with a search for lower electronic states, in the DFT code (224 atoms): 35 s on one H100."]}